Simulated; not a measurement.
{"material": "amorphous Be₀.₇Hf₀.₃O₁.₃ on InGaAs₂", "family": "amorphous insulators on silicon, germanium and other cubic channels", "design": {"channel": "InGaAs2", "host": "Be", "guest": "Hf", "share": 0.3, "nitrogen": 0}, "what": "one cell of amorphous Be₀.₇Hf₀.₃O₁.₃", "formula": "Be38Hf16O70", "method": "Quenched from the melt with the learned potential PET-MAD, which also gave the vibrations, and relaxed with its cell in r²SCAN (our DFT code). The gap with vibrations is from one snapshot, so its difference from the gap at rest is noisy. A gap is at Γ. It passes over one filled level for every 20 anions, and up to as many empty ones that are spread over fewer than ten atoms. The optical permittivity is from r²SCAN in VASP.", "check_against_measurements": {"summary": "This method failed its check, against internal photoemission from one group on 12 channels and photoemission from seven groups on silicon. Between channels, a change in the insulator's conduction edge over the channel's valence edge was 0.68 eV off (root mean square), where 0.5 was allowed and predicting no change gives 0.70. A change of insulator was 0.69 eV off for electrons, against 0.64, and 0.87 for holes, against 0.92. Without silica, both were about twice as far off as predicting no change. Against internal photoemission, the conduction edges of insulators other than silica lay 0.5 eV too low on silicon, on average, and 0.5 eV too high on germanium. Barriers for holes were 0.7 eV too high on average, and Al₂O₃'s and HfO₂'s on silicon 0.9 to 2.3 eV too high. Nine of the alloy channels weren't compared, SiGe among them. The channel's gap, which the barrier for electrons subtracts, is unchecked, as are the density, the permittivity and the bonds.", "properties": {}}, "caveats": ["By our own rule, a cell is partly crystallised if its cations' strongest Bragg peak is over half a perfect crystal's. Glassy ones have 0.15 to 0.4 of it, and some lie between.", "The hybrid's gaps of these glasses can miss those of real films by about 2 eV either way. Silica's is 9.9 eV against a measured 8.9 (Afanas'ev and Stesmans, 2000)."], "quench_ps": 15.0, "partly_crystallised": false, "density_g_cm3": 5.404, "optical_permittivity_zz": 3.2, "gap_ev": {"r2scan": 4.994, "hse06": 6.131, "dielectric_dependent_pbe0": 7.5, "dielectric_dependent_pbe0_with_vibrations": 7.082}, "cations": {"Be": {"anions_around": 3.526, "median_bond_angstrom": 1.595}, "Hf": {"anions_around": 6.312, "median_bond_angstrom": 2.101}}, "largest_force_left_ev_angstrom": 0.037, "structure_from_learned_potential": {"lattice_angstrom": [[10.99, 0.0, 0.0], [0.0, 10.99, 0.0], [0.0, 0.0, 10.99]], "sites_fractional": [["O", 0.8254, 0.9865, 0.6423], ["Hf", 0.8717, 0.1556, 0.6857], ["O", 0.0685, 0.9343, 0.9453], ["Be", 0.4804, 0.998, 0.5436], ["Hf", 0.4744, 0.0153, 0.8636], ["Be", 0.4466, 0.6816, 0.5365], ["Be", 0.1102, 0.853, 0.6286], ["O", 0.6539, 0.5503, 0.6754], ["O", 0.3484, 0.5855, 0.2119], ["O", 0.5438, 0.1951, 0.8515], ["Be", 0.6961, 0.4872, 0.5525], ["Be", 0.056, 0.1639, 0.1894], ["Hf", 0.8192, 0.9793, 0.0029], ["Be", 0.1125, 0.7234, 0.4062], ["O", 0.8188, 0.5504, 0.0443], ["O", 0.6725, 0.4984, 0.4057], ["Be", 0.3639, 0.3217, 0.3663], ["O", 0.8201, 0.3315, 0.7495], ["Be", 0.3975, 0.8344, 0.7317], ["O", 0.0915, 0.535, 0.1855], ["O", 0.2179, 0.5114, 0.6807], ["Be", 0.3888, 0.1034, 0.2597], ["Be", 0.7994, 0.1606, 0.4043], ["Hf", 0.0978, 0.8557, 0.1171], ["Be", 0.3505, 0.6985, 0.1315], ["Be", 0.791, 0.6254, 0.6539], ["Be", 0.3648, 0.2071, 0.5562], ["Hf", 0.2085, 0.9484, 0.3759], ["O", 0.695, 0.8368, 0.0885], ["O", 0.8697, 0.6408, 0.2976], ["O", 0.4275, 0.9669, 0.6886], ["O", 0.3069, 0.1923, 0.3254], ["Be", 0.9731, 0.4952, 0.4972], ["O", 0.7561, 0.7599, 0.6145], ["O", 0.0387, 0.5128, 0.9331], ["O", 0.9904, 0.709, 0.0513], ["O", 0.3701, 0.5888, 0.4642], ["Be", 0.6163, 0.3648, 0.4207], ["O", 0.6088, 0.9348, 0.5504], ["O", 0.9211, 0.1285, 0.1115], ["O", 0.1456, 0.8151, 0.5014], ["O", 0.9053, 0.8906, 0.1501], ["Be", 0.1366, 0.1281, 0.5882], ["Be", 0.5752, 0.0765, 0.1136], ["Be", 1.0, 0.5444, 0.3007], ["Be", 0.8131, 0.5357, 0.3895], ["O", 0.2424, 0.4046, 0.3185], ["Hf", 0.5226, 0.5952, 0.8016], ["O", 0.8709, 0.0996, 0.8719], ["O", 0.8757, 0.6068, 0.7769], ["O", 0.6399, 0.9478, 0.8077], ["O", 0.3391, 0.9707, 0.2331], ["O", 0.4663, 0.7752, 0.1303], ["O", 0.4937, 0.3743, 0.0564], ["Hf", 0.4071, 0.2999, 0.9243], ["Be", 0.2894, 0.7519, 0.9214], ["O", 0.7012, 0.101, 0.0642], ["Be", 0.1904, 0.2698, 0.2775], ["Be", 0.9357, 0.1935, 0.9658], ["Hf", 0.1492, 0.0628, 0.8377], ["O", 0.8413, 0.5404, 0.5439], ["O", 0.5005, 0.3765, 0.3313], ["O", 0.3421, 0.3362, 0.5125], ["O", 0.0509, 0.1363, 0.6979], ["O", 0.4596, 0.4123, 0.7887], ["O", 0.5187, 0.1401, 0.2206], ["Be", 0.6012, 0.2409, 0.2705], ["O", 0.0602, 0.3841, 0.5282], ["O", 0.6797, 0.1554, 0.6565], ["O", 0.0701, 0.2098, 0.9254], ["O", 0.3471, 0.9541, 0.4891], ["O", 0.0974, 0.0577, 0.4744], ["O", 0.2418, 0.3738, 0.9462], ["Be", 0.9891, 0.1227, 0.4087], ["O", 0.4438, 0.7116, 0.6765], ["O", 0.6717, 0.222, 0.399], ["O", 0.3725, 0.8541, 0.8683], ["Be", 0.9825, 0.3191, 0.4216], ["Be", 0.6798, 0.9979, 0.6607], ["O", 0.4835, 0.1424, 0.5306], ["O", 0.8736, 0.0624, 0.34], ["Be", 0.4209, 0.9084, 0.1384], ["O", 0.3154, 0.1262, 0.8963], ["O", 0.163, 0.7095, 0.8479], ["O", 0.6293, 0.5939, 0.1807], ["O", 0.8458, 0.3077, 0.0002], ["Hf", 0.8626, 0.4525, 0.8862], ["Be", 0.6092, 0.1993, 0.5333], ["Be", 0.7892, 0.2154, 0.1044], ["O", 0.3654, 0.6134, 0.9058], ["Be", 0.9314, 0.0151, 0.2237], ["Be", 0.5774, 0.773, 0.0455], ["Be", 0.6891, 0.8227, 0.8492], ["Be", 0.2275, 0.5109, 0.2283], ["O", 0.5574, 0.7124, 0.4528], ["O", 0.4913, 0.989, 0.0438], ["O", 0.0773, 0.5896, 0.4259], ["Hf", 0.2231, 0.4694, 0.507], ["Be", 0.8582, 0.8535, 0.6377], ["O", 0.1942, 0.9356, 0.7027], ["O", 0.0854, 0.0163, 0.2214], ["Be", 0.0369, 0.5726, 0.0648], ["O", 0.6155, 0.3551, 0.5664], ["O", 0.6029, 0.7216, 0.907], ["Hf", 0.9824, 0.7379, 0.8479], ["Hf", 0.6322, 0.3243, 0.7454], ["O", 0.1604, 0.245, 0.1383], ["Be", 0.3007, 0.9984, 0.6248], ["Hf", 0.5057, 0.5751, 0.3277], ["O", 0.141, 0.7911, 0.2845], ["O", 0.7055, 0.3011, 0.1875], ["Hf", 0.6595, 0.4409, 0.0845], ["Be", 0.6433, 0.8015, 0.5322], ["O", 0.8964, 0.2112, 0.4995], ["O", 0.2679, 0.1399, 0.6299], ["Be", 0.1535, 0.2817, 0.0095], ["Hf", 0.8146, 0.707, 0.1417], ["Hf", 0.2119, 0.5303, 0.8504], ["O", 0.0491, 0.2302, 0.3252], ["O", 0.9192, 0.4373, 0.362], ["O", 0.9866, 0.8142, 0.684], ["O", 0.2477, 0.7657, 0.0604], ["O", 0.8265, 0.8308, 0.8883], ["O", 0.6679, 0.453, 0.8927]]}, "structure_after_r2scan": {"lattice_angstrom": [[11.028, -0.125, 0.059], [-0.125, 10.92, 0.165], [0.059, 0.165, 11.023]], "sites_fractional": [["O", 0.823, 0.9878, 0.6473], ["Hf", 0.872, 0.1576, 0.6881], ["O", 0.0735, 0.9314, 0.9422], ["Be", 0.4823, 0.0019, 0.5447], ["Hf", 0.4784, 0.0127, 0.8663], ["Be", 0.4449, 0.6899, 0.5338], ["Be", 0.1104, 0.8532, 0.6279], ["O", 0.6547, 0.5482, 0.6752], ["O", 0.3415, 0.5837, 0.211], ["O", 0.5452, 0.1961, 0.8509], ["Be", 0.6939, 0.4924, 0.5475], ["Be", 0.0539, 0.164, 0.1896], ["Hf", 0.8141, 0.9792, 0.0067], ["Be", 0.1137, 0.723, 0.4054], ["O", 0.8165, 0.5464, 0.0431], ["O", 0.6708, 0.5089, 0.3985], ["Be", 0.36, 0.3281, 0.3661], ["O", 0.8207, 0.3325, 0.7482], ["Be", 0.4002, 0.8365, 0.7315], ["O", 0.089, 0.5322, 0.1842], ["O", 0.2134, 0.5125, 0.6788], ["Be", 0.3924, 0.1065, 0.2639], ["Be", 0.8004, 0.1545, 0.4079], ["Hf", 0.0997, 0.8574, 0.1168], ["Be", 0.3428, 0.7039, 0.1398], ["Be", 0.7941, 0.6261, 0.6504], ["Be", 0.3658, 0.2095, 0.5557], ["Hf", 0.2094, 0.9502, 0.3772], ["O", 0.6906, 0.8344, 0.0913], ["O", 0.871, 0.639, 0.289], ["O", 0.4305, 0.9724, 0.6897], ["O", 0.3087, 0.1952, 0.324], ["Be", 0.9699, 0.4921, 0.4948], ["O", 0.7608, 0.7606, 0.6033], ["O", 0.0368, 0.5137, 0.9337], ["O", 0.995, 0.7082, 0.0522], ["O", 0.3645, 0.5995, 0.4618], ["Be", 0.6087, 0.3758, 0.414], ["O", 0.6098, 0.9382, 0.5524], ["O", 0.9204, 0.125, 0.1129], ["O", 0.1424, 0.8132, 0.5016], ["O", 0.9062, 0.8886, 0.1494], ["Be", 0.1365, 0.1271, 0.587], ["Be", 0.5738, 0.0777, 0.1132], ["Be", 0.9985, 0.5447, 0.2979], ["Be", 0.8132, 0.5369, 0.3855], ["O", 0.236, 0.4031, 0.321], ["Hf", 0.5205, 0.5979, 0.7999], ["O", 0.8723, 0.0976, 0.8731], ["O", 0.8773, 0.6098, 0.7734], ["O", 0.6429, 0.941, 0.8203], ["O", 0.3388, 0.9749, 0.2361], ["O", 0.4628, 0.7759, 0.1539], ["O", 0.4884, 0.3689, 0.0553], ["Hf", 0.4065, 0.2975, 0.9203], ["Be", 0.2894, 0.7493, 0.9213], ["O", 0.7003, 0.1038, 0.0639], ["Be", 0.1897, 0.2689, 0.2765], ["Be", 0.9424, 0.1891, 0.9634], ["Hf", 0.1547, 0.062, 0.832], ["O", 0.8398, 0.5395, 0.5407], ["O", 0.4916, 0.3967, 0.3335], ["O", 0.3391, 0.339, 0.5125], ["O", 0.0499, 0.1338, 0.6959], ["O", 0.4638, 0.4136, 0.7861], ["O", 0.5256, 0.1362, 0.2262], ["Be", 0.6241, 0.2232, 0.2676], ["O", 0.0567, 0.3806, 0.528], ["O", 0.6793, 0.1564, 0.6558], ["O", 0.0766, 0.2018, 0.9239], ["O", 0.3479, 0.9561, 0.491], ["O", 0.098, 0.0572, 0.4751], ["O", 0.2429, 0.371, 0.9388], ["Be", 0.9885, 0.1186, 0.4096], ["O", 0.4458, 0.716, 0.6739], ["O", 0.6769, 0.2231, 0.3974], ["O", 0.378, 0.8502, 0.8682], ["Be", 0.9816, 0.3166, 0.42], ["Be", 0.6802, 0.9981, 0.6617], ["O", 0.4844, 0.148, 0.5279], ["O", 0.8718, 0.056, 0.3427], ["Be", 0.4216, 0.9105, 0.1467], ["O", 0.318, 0.1229, 0.8941], ["O", 0.1632, 0.7109, 0.8483], ["O", 0.6191, 0.6086, 0.1634], ["O", 0.8603, 0.3027, 0.9947], ["Hf", 0.8613, 0.4523, 0.8857], ["Be", 0.6115, 0.204, 0.5324], ["Be", 0.7943, 0.2178, 0.0977], ["O", 0.3622, 0.6107, 0.9018], ["Be", 0.9306, 0.0111, 0.2255], ["Be", 0.5797, 0.7407, 0.0794], ["Be", 0.6856, 0.8155, 0.8751], ["Be", 0.2217, 0.5079, 0.2276], ["O", 0.5572, 0.7208, 0.4508], ["O", 0.487, 0.9923, 0.0474], ["O", 0.0754, 0.5886, 0.4227], ["Hf", 0.2196, 0.47, 0.5068], ["Be", 0.8582, 0.8561, 0.6356], ["O", 0.1979, 0.9306, 0.7018], ["O", 0.0839, 0.0157, 0.2227], ["Be", 0.0359, 0.5705, 0.0639], ["O", 0.6165, 0.3575, 0.56], ["O", 0.6007, 0.7056, 0.9199], ["Hf", 0.9835, 0.7402, 0.8494], ["Hf", 0.634, 0.3274, 0.7417], ["O", 0.1599, 0.247, 0.1374], ["Be", 0.3031, 0.9985, 0.6252], ["Hf", 0.4978, 0.5891, 0.3251], ["O", 0.1471, 0.7917, 0.2837], ["O", 0.7097, 0.3032, 0.1795], ["Hf", 0.6495, 0.4447, 0.0828], ["Be", 0.646, 0.8057, 0.5292], ["O", 0.8974, 0.2058, 0.4984], ["O", 0.2672, 0.1395, 0.6309], ["Be", 0.1553, 0.2783, 0.0065], ["Hf", 0.8181, 0.7076, 0.1333], ["Hf", 0.2078, 0.5307, 0.8478], ["O", 0.047, 0.2291, 0.3237], ["O", 0.917, 0.4355, 0.3628], ["O", 0.9851, 0.8224, 0.6864], ["O", 0.2497, 0.7694, 0.0595], ["O", 0.8264, 0.8212, 0.9047], ["O", 0.6696, 0.4438, 0.8963]]}, "run_times": ["r²SCAN and HSE06 on the channel's crystal in our DFT code (8 atoms): 279 s on 16 vCPUs (AMD EPYC).", "melt, quench and vibrations of the glass with PET-MAD, 6 runs (124 atoms): 1,548 to 3,564 s each on 4 vCPUs (AMD EPYC, Intel Xeon).", "r²SCAN relaxation of the glass in our DFT code, 6 runs (124 atoms): 141 to 421 s each on 16 vCPUs (AMD EPYC, Intel Xeon).", "levels of the glass in our DFT code, once with HSE06 and twice with dielectric-dependent PBE0, 6 runs (124 atoms): 295 to 444 s each on 16 vCPUs (AMD EPYC).", "melt and quench of the insulator on the channel with PET-MAD, 10 runs (275 atoms): 703 to 1,201 s each on 16 vCPUs (AMD EPYC, Intel Xeon).", "r²SCAN relaxation of the stack in our DFT code, 10 runs (275 atoms): 259 to 824 s each on 16 vCPUs (AMD EPYC, Intel Xeon)."]}